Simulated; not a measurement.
{"formula": "C4H6N4O7", "space_group": "P-1", "property": "spin–orbit splittings at the band edges", "method": {"name": "r²SCAN with spin–orbit coupling", "program": "dft", "known_error": "In our tests on 11 semiconductors with no atom heavier than tellurium, r²SCAN's split-off energies were typically 5% under the measured ones (in Carrier and Wei, arXiv:cond-mat/0403409), while its gaps are usually too narrow, and its spin splittings have had only one test against measurement (Sakano et al., arXiv:1205.3005)."}, "notes": ["The bands, and so the gap, were made self-consistent with spin–orbit coupling, with no atom moved.", "The crystal has an inversion, which with time reversal keeps every level twofold, so no band's spins are split.", "Coordinates of k are in the reciprocal axes of the conventional cell.", "The remaining notes are on the crystal's structure and ground state.", "In a crystal of molecules, the gap in r²SCAN+rVV10 was typically 35 to 45% narrower than by G₀W₀ in our tests."], "values": {"r²SCAN_gap_without_the_coupling_eV": 2.11, "r²SCAN_gap_with_the_coupling_eV": 2.11, "valence_top_at": "Γ", "conduction_bottom_at": "zone-boundary point k = (0.5, 0, 0)", "valence_spin_splitting_meV": 0, "valence_spin_splitting_coefficient_α_eV_Å": 0, "conduction_spin_splitting_meV": 0, "conduction_spin_splitting_coefficient_α_eV_Å": 0}, "structure": {"cell": {"a": 5.99, "b": 7.463, "c": 8.696, "alpha": 81.23, "beta": 87.52, "gamma": 88.48}, "sites": [["C", "2i", 0.1033, 0.1938, 0.2354], ["C", "2i", 0.2524, 0.0541, 0.3226], ["C", "2i", 0.303, 0.8866, 0.2459], ["C", "2i", 0.3908, 0.7324, 0.364], ["H", "2i", 0.1521, 0.837, 0.2014], ["H", "2i", 0.1705, 0.014, 0.4366], ["H", "2i", 0.4056, 0.1215, 0.3439], ["H", "2i", 0.4241, 0.9143, 0.1482], ["H", "2i", 0.4322, 0.5081, 0.6254], ["H", "2i", 0.4527, 0.383, 0.8108], ["O", "2i", 0.014, 0.503, 0.7567], ["O", "2i", 0.144, 0.3503, 0.4469], ["O", "2i", 0.1626, 0.1564, 0.9764], ["O", "2i", 0.1901, 0.0075, 0.695], ["O", "2i", 0.2505, 0.7774, 0.8744], ["O", "2i", 0.3207, 0.3843, 0.0519], ["O", "2i", 0.3467, 0.7257, 0.5055], ["N", "2i", 0.0742, 0.3655, 0.3175], ["N", "2i", 0.1357, 0.8708, 0.7805], ["N", "2i", 0.1996, 0.2546, 0.0713], ["N", "2i", 0.492, 0.3961, 0.6958]], "relaxed_in": "r²SCAN+rVV10", "starting_structure": "a measured one from the Crystallography Open Database"}, "ground_state": {"method": "r²SCAN+rVV10", "program": "dft", "energy_above_hull_meV_per_atom": 616, "magnetic_order": "none"}, "notes_on_the_results": {"notes": ["Without the coupling, neither edge is a threefold level that lies clear of the other bands, so no split-off energy is given."]}, "run_times": {"this_property": ["r²SCAN single point, 2 runs (42 atoms): 9 s (24 k-points) and 18 s (100 k-points) on 16 vCPUs (Intel Xeon).", "r²SCAN single point with band energies, 2 runs (42 atoms, 24 k-points): 12 s (bands at 15 k-points) and 38 s (bands at 105 k-points) on 16 vCPUs (Intel Xeon).", "r²SCAN+SOC single point with band energies (42 atoms, 24 k-points, with a search for the band edges over many further k-points): 30 s on 16 vCPUs (Intel Xeon).", "Together these used 29 vCPU-minutes."]}}